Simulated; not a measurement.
{"formula": "ZnIn2SnSb4", "space_group": "I-42m", "property": "Bader charges", "method": {"name": "r²SCAN+rVV10, with Bader's analysis of the density", "program": "our DFT code", "known_error": "In our tests on over 100 crystals, our DFT code's and VASP's mean charges of an element differed by 0.01 e in the median, and by about 0.3 e at most, in perchlorates, where our DFT code's match a calculation with all the electrons."}, "notes": ["A Bader charge is not an oxidation state: in a salt it's usually smaller, and in an alloy it also counts how the atoms share the space.", "Our own script averages the atoms' charges, and gives any maximum of the density on a bond between two like atoms of a non-metal or metalloid to those atoms.", "The values leave out spin–orbit coupling.", "The remaining notes are on the crystal's structure and ground state.", "With spin–orbit coupling a gap in r²SCAN+rVV10 is usually too narrow, so it needn't be nearer the real one than the gap without."], "caution": "The crystal's structure or ground state is in some doubt; see the notes after the results.", "values": {"mean_charges_e": {"Zn": 0.35, "In": 0.5, "Sn": 0.39, "Sb": -0.44}, "mean_basin_volumes_Å3": {"Zn": 19.1, "In": 27.3, "Sn": 30.6, "Sb": 39.6}}, "structure": {"cell": {"a": 6.397, "c": 12.845}, "sites": [["Zn", "2a", 0, 0, 0], ["In", "4d", 0, 0.5, 0.25], ["Sn", "2b", 0, 0, 0.5], ["Sb", "8i", 0.2374, 0.2374, 0.1201]], "relaxed_in": "r²SCAN+rVV10", "starting_structure": "a calculated one, made by putting other elements into a structure from the Materials Project or the Crystallography Open Database and relaxing it with the learned potential PET-OMat"}, "ground_state": {"method": "r²SCAN+rVV10", "program": "our DFT code", "energy_above_hull_meV_per_atom": 5, "magnetic_order": "none"}, "notes_on_the_results": {"notes": ["The remaining notes are on the crystal's structure and ground state.", "In r²SCAN+rVV10, a gap as narrow as this crystal's is often half the real one, or less."]}, "run_times": {"this_property": ["Our DFT code, r²SCAN+rVV10 single point with Bader charges (8 atoms, 147 k-points): 36 s on 4 vCPUs (Intel Xeon)."]}}